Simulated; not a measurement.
{"formula": "YNi3Si2", "space_group": "P6_3/mmc", "property": "optical response and colour of a metal", "method": {"name": "r²SCAN", "program": "dft", "known_error": "In our tests on 21 metals, its reflectance near 633 nm missed the measured one by 4 percentage points in the median, but by 19 to 28 in copper, TiN and AuAl₂, and in an earlier test by 38 in VN."}, "notes": ["The spectrum is that of independent particles, without local fields or spin–orbit coupling. The free electrons' damping isn't calculated, but taken as 0.1 eV. The transitions between bands are smeared by 0.1 eV, and their lifetimes, which would smooth peaks and dips, are left out.", "A reflectance is a flat surface's at normal incidence, and the colour is that of its mirror reflection in daylight. They and ε are means over polarisations. The film is free-standing and has that mean ε, and the sunlight is AM1.5G. The sphere is far smaller than the wavelength, and a value for a range is a mean over photon energy.", "The lowest plasmon is taken as the first energy at which ε₁ rises through zero with an ε₂ under 2, or under 5 if that zero is sharp. The strongest peak of energy loss can lie far higher. Over 8 eV ε₁ often grazes zero, so the plasmon can be many eV wide, and another zero could have counted. Its energy hasn't been tested against measurement."], "caution": "The crystal's structure or ground state is in some doubt; see the notes after the results.", "values": {"unscreened_plasma_energy_of_free_electrons_eV": 4.97, "least_unscreened_plasma_energy_over_polarisations_eV": 2.67, "polarisation_of_plasmon_and_onset": "across c", "lowest_plasmon_eV": 16.89, "interband_onset_eV": null, "reflectance_percent": {"450 nm": 40, "550 nm": 48, "633 nm": 54, "650 nm": 56}, "permittivity_at_633_nm": {"ε1": -2.5, "ε2": 11}, "interband_ε2": {"0.5 eV": 65, "0.75 eV": 41, "1 eV": 26, "1.25 eV": 18, "1.5 eV": 14, "2 eV": 11, "3 eV": 8.6, "5 eV": 7.5}, "plasmonic_quality_−ε1/ε2_at_633_nm": 0.22, "colour_CIELAB": {"L*": 75, "a*": 3, "b*": 8, "C*": 9}, "sunlight_absorbed_by_an_opaque_piece_percent": 40, "daylight_through_a_10_nm_film_percent": 38, "width_of_hyperbolic_range_eV": 0.0, "absorption_of_a_small_sphere_in_water_um2_per_um3": {"400 to 700 nm": 24, "700 to 1350 nm": 5.6}, "mean_interband_ε2_from_800_to_2500_nm": 30}, "structure": {"cell": {"a": 3.904, "c": 12.906}, "sites": [["Y", "2b", 0, 0, 0.25], ["Ni", "2a", 0, 0, 0], ["Ni", "4f", "1/3", "2/3", 0.0847], ["Si", "4f", "1/3", "2/3", 0.5962]], "relaxed_in": "r²SCAN", "starting_structure": "a calculated one from the Alexandria database"}, "ground_state": {"method": "r²SCAN", "program": "dft", "energy_above_hull_meV_per_atom": 34, "magnetic_order": "none"}, "notes_on_the_results": {"notes": ["The free electrons' plasma energy is 4.97 eV (5.8 across c and 2.7 along c). The plasmon is given for light polarised across c, where the crystal conducts best. That polarisation's ε₁ first rises through zero at 2.61 eV, but with an ε₂ of 7.1 that is too damped to count as a plasmon. The lowest zero that is sharp, or has little loss, is the plasmon at 16.89 eV.", "Up to 8 eV, the mean ε₂ of the transitions between bands has a local peak of 8.5 at 5.5 eV. For light polarised across c, the ε₂ of the transitions between bands is already over 1 at 0.3 eV, the lowest energy that is looked at, so no onset is given. A clear window, in which it stays under 1 just above the plasmon, is looked for only where the plasmon lies under 5 eV.", "At 633 nm, by axis, ε is −5.3 + 8.1i across c and 3.2 + 18i along c. Depending on the polarisation, it reflects 57% across c and 49% along c, a contrast of 7 points by the unrounded values.", "Between 0.5 and 5 eV, a small sphere of it in water absorbs with its most prominent peak at 3.84 eV, where its cross-section for each volume is 46 μm² per μm³ and ε is 0.43 + 5.6i for the polarisation that absorbs most. The sphere's plasmon needs ε₁ near −3.5 and a small ε₂.", "From 1.41 eV to 2.61 eV, ε₁ is negative for one polarisation and positive for another, and that is the widest of several such stretches. But to count as hyperbolic it has to be larger in size than ε₂ in both, and no such range is 0.05 eV wide. Within that stretch it comes nearest at 1.80 eV, where ε is −8.8 + 8.5i across c and 4.7 + 18i along c.", "The remaining notes are on the crystal's structure and ground state.", "The crystal lies 34 meV per atom above another structure of this formula, one from Alexandria in space group C2/m."]}, "run_times": {"this_property": ["r²SCAN single point with independent-particle optics (12 atoms, 484 k-points, 169 bands, k·p interpolation between the k-points): 3.9 min on 4 vCPUs (Intel Xeon)."]}}